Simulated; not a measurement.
{"formula": "ScMgAg2", "space_group": "P4/mmm", "property": "optical response and colour of a metal", "method": {"name": "r²SCAN", "program": "dft", "known_error": "In our tests on 21 metals, its reflectance near 633 nm missed the measured one by 4 percentage points in the median, but by 19 to 28 in copper, TiN and AuAl₂, and in an earlier test by 38 in VN."}, "notes": ["The spectrum is that of independent particles, without local fields or spin–orbit coupling. The free electrons' damping isn't calculated, but taken as 0.1 eV. The transitions between bands are smeared by 0.1 eV, and their lifetimes, which would smooth peaks and dips, are left out.", "A reflectance is a flat surface's at normal incidence, and the colour is that of its mirror reflection in daylight. They and ε are means over polarisations. The film is free-standing and has that mean ε, and the sunlight is AM1.5G. The sphere is far smaller than the wavelength, and a value for a range is a mean over photon energy. The dip is the lowest clear local minimum from 390 to 750 nm, and its place is only rough.", "r²SCAN puts the filled d bands of Ag too high, so any transitions from them begin too low, in a true metal by some tenths of an eV.", "The lowest plasmon is taken as the first energy at which ε₁ rises through zero with an ε₂ under 2, or under 5 if that zero is sharp. The strongest peak of energy loss can lie far higher. Over 8 eV ε₁ often grazes zero, so the plasmon can be many eV wide, and another zero could have counted. Its energy hasn't been tested against measurement."], "structure": {"cell": {"a": 3.365, "c": 6.74}, "sites": [["Sc", "1a", 0, 0, 0], ["Mg", "1b", 0, 0, 0.5], ["Ag", "2h", 0.5, 0.5, 0.2525]], "relaxed_in": "r²SCAN", "starting_structure": "a calculated one from the Open Quantum Materials Database"}, "values": {"unscreened_plasma_energy_of_free_electrons_eV": 5.65, "least_unscreened_plasma_energy_over_polarisations_eV": 5.54, "polarisation_of_plasmon_and_onset": "none, as they are those of the mean ε", "lowest_plasmon_eV": 10.19, "interband_onset_eV": null, "reflectance_percent": {"450 nm": 48, "550 nm": 55, "633 nm": 52, "650 nm": 52}, "permittivity_at_633_nm": {"ε1": -0.67, "ε2": 12}, "dip_in_reflectance": {"wavelength_nm": 460, "reflectance_percent": 48}, "interband_ε2": {"0.5 eV": 62, "0.75 eV": 32, "1 eV": 16, "1.25 eV": 15, "1.5 eV": 12, "2 eV": 13, "3 eV": 11, "5 eV": 5.5}, "plasmonic_quality_−ε1/ε2_at_633_nm": 0.06, "colour_CIELAB": {"L*": 78, "a*": -2, "b*": 5, "C*": 5}, "sunlight_absorbed_by_an_opaque_piece_percent": 36, "daylight_through_a_10_nm_film_percent": 31, "width_of_hyperbolic_range_eV": 0.0, "absorption_of_a_small_sphere_in_water_um2_per_um3": {"400 to 700 nm": 22, "700 to 1350 nm": 7.0}, "mean_interband_ε2_from_800_to_2500_nm": 26}, "ground_state": {"method": "r²SCAN", "program": "dft", "energy_above_hull_meV_per_atom": 24, "magnetic_order": "none"}, "notes_on_the_results": {"notes": ["The free electrons' plasma energy is 5.65 eV (5.5 across c and 5.9 along c). With the transitions between bands, the lowest plasmon lies at 10.19 eV, where the mean ε₁ rises through zero and ε₂, with the free electrons' part, is 1.2.", "Up to 8 eV, the mean ε₂ of the transitions between bands has local peaks of 15 at 2.2 eV and 6.6 at 4.7 eV. It is already over 1 at 0.3 eV, the lowest energy that is looked at, so no onset is given. A clear window, in which it stays under 1 just above the plasmon, is looked for only where the plasmon lies under 5 eV.", "At 633 nm, by axis, ε is 3.0 + 15i across c and −7.9 + 7.2i along c. Depending on the polarisation, it reflects 45% across c and 67% along c, a contrast of 21 points by the unrounded values.", "Between 0.5 and 5 eV, a small sphere of it in water absorbs with its most prominent peak at 4.12 eV, where its cross-section for each volume is 77 μm² per μm³ and ε is −2.0 + 5.3i for the polarisation that absorbs most. The sphere's plasmon needs ε₁ near −3.5 and a small ε₂.", "From 2.55 eV to 2.92 eV, ε₁ is negative for one polarisation and positive for another, and that is the widest of several such stretches. But to count as hyperbolic it has to be larger in size than ε₂ in both, and no such range is 0.05 eV wide. Within that stretch it comes nearest at 2.68 eV, where ε is −3.7 + 12i across c and 0.78 + 8.4i along c.", "The remaining notes are on the crystal's structure and ground state.", "The crystal lies 24 meV per atom above another structure of this formula, one from the Materials Project in space group Fm-3m."]}, "run_times": {"this_property": ["r²SCAN single point with independent-particle optics (4 atoms, 810 k-points, 405-point k-mesh for the optics, 59 bands, k·p interpolation between the k-points): 35 s on 4 vCPUs (Intel Xeon)."]}}